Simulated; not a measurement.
{"formula": "Cs2Rb3IrO6", "space_group": "C2/m", "property": "Bader charges", "method": {"name": "r²SCAN, with Bader's analysis of the density", "program": "our DFT code", "known_error": "In our tests on over 100 crystals, our DFT code's and VASP's mean charges of an element differed by 0.01 e in the median, and by about 0.3 e at most, in perchlorates, where our DFT code's match a calculation with all the electrons."}, "notes": ["A Bader charge is not an oxidation state: in a salt it's usually smaller, and in an alloy it also counts how the atoms share the space.", "Our own script averages the atoms' charges, and gives any maximum of the density on a bond between two like atoms of a non-metal or metalloid to those atoms.", "Electrons between the atoms, as in an electride, count as an atom's unless the density has a maximum there.", "The values leave out spin–orbit coupling.", "The remaining notes are on the crystal's structure and ground state.", "Without a U, r²SCAN can turn an insulating oxide or halide with moments into a metal.", "The magnetic orders were compared without spin–orbit coupling, which is strong on Ir, and can change which is lowest.", "r²SCAN can give a metal moments that are too large, or that the real one lacks, and can choose the wrong order."], "caution": "The crystal's structure or ground state is in some doubt; see the notes after the results.", "structure": {"cell": {"a": 6.937, "b": 11.86, "c": 6.475, "beta": 112.48}, "sites": [["Cs", "4g", 0, 0.169, 0], ["Rb", "2c", 0, 0, 0.5], ["Rb", "4h", 0, 0.3418, 0.5], ["Ir", "2b", 0, 0.5, 0], ["O", "4i", 0.3316, 0, 0.1799], ["O", "8j", 0.1763, 0.3859, 0.1899]], "relaxed_in": "r²SCAN", "starting_structure": "a calculated one from the Alexandria database"}, "values": {"mean_charges_e": {"Cs": 0.84, "Rb": 0.84, "Ir": 2.37, "O": -1.09}, "mean_basin_volumes_Å3": {"Cs": 32.1, "Rb": 26.4, "Ir": 10.6, "O": 15.4}}, "ground_state": {"method": "r²SCAN", "program": "our DFT code", "energy_above_hull_meV_per_atom": 23, "magnetic_order": "ferromagnetic", "kind_of_order_is_decided_in_this_method": false}, "notes_on_the_results": {"notes": ["The remaining notes are on the crystal's structure and ground state.", "The magnetic order is undecided, since the lowest states are too close to rank with confidence.", "Spin–orbit coupling takes the ground state's density of states at the Fermi level from 0.54 to 0.40 per eV per atom."]}, "run_times": {"this_property": ["Our DFT code, r²SCAN single point with Bader charges (12 atoms, 8×8×8 k-mesh, spin-polarised): 88 s on 16 vCPUs (Intel Xeon)."]}}